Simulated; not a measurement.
{"material": "amorphous SiO₂/largely crystalline HfO₂ with an oxide layer of 75% Hg and 25% Ta", "family": "dipole layers between amorphous silica and largely crystalline hafnia", "design": {"dopant": "Hg", "codopant": "Ta", "share": 25}, "added_cations_1e14_per_cm2": {"Hg": 5.44, "Ta": 1.81}, "method": "Learned potentials made this structure. NEP89 quenched the two films, and PET-MAD relaxed them, and then, with every mass set to 25 u, melted the middle of the stack at 5000 K, held it at 3200 K for 4.5 ps, cooled it to 1400 K in 9 ps and then to 100 K, and relaxed it. r²SCAN at 500 eV (PAW, Γ point, dipole correction) then relaxed it for up to 12 steps, towards 0.12 eV/Å. Atoms tagged 0 stayed where the potentials put them, and those tagged 2 moved as one body. The undoped stacks' and crystalline oxides' values were calculated beforehand in the DFT code, with the same PAW files. A threshold shift is the vacuum step of a blank, which is the same stack with a layer of HfO₂, less this stack's.", "check_against_measurements": "This method missed its check: for six elements, differences between mean shifts were 0.32 V off, where 0.25 was allowed and predicting no change gives 0.44. That supports a large change's direction, and not its size. The other quantities are unchecked. No measured shift was compared for Hg.", "limits": "There is no silicon channel, gate metal or fixed charge, and the layer was put at the interface by hand. The potentials have no explicit long-range electrostatics. PET-MAD's energies favour large dipoles more than r²SCAN's do, so it probably exaggerates differences between layers. The slab's free faces can set its gap. The melt's height is fixed by an assumed volume for each oxide, which the added thickness mostly repeats.", "note": "This is one small glass. Its step scatters from glass to glass by 0.6 to 1.2 V, depending on the layer, so only the mean of many is a prediction. A state's shares are as the DFT code divides it among the atoms, and another division would give other shares.", "zero_of_the_shifts": "The blank only adds HfO₂ to HfO₂, which should shift nothing, yet its vacuum step lies 0.26 ± 0.05 V from that of the stack with no layer, for an unknown cause. So the zero of these shifts is unsure by about that much, and those from the blank were mostly more negative than the measured ones.", "r2SCAN": {"vacuum_step_hafnia_less_silica_eV": -0.112, "slab_gap_eV": 0.919, "highest_filled_state_shares": {"O": 0.91, "Si": 0.0, "Hf": 0.02, "Hg": 0.07, "Ta": 0.0}, "lowest_empty_state_shares": {"O": 0.47, "Si": 0.01, "Hf": 0.01, "Hg": 0.5, "Ta": 0.0}, "threshold_shift_V": -1.729, "largest_force_left_eV_per_angstrom": 0.116, "dopants": {"Hg": {"effective_coordination_number": 2.72, "oxygen_bond_angstrom": 2.234, "share_of_its_oxygens_on_Si": 0.43, "share_of_its_oxygens_on_Hf": 0.57}, "Ta": {"effective_coordination_number": 5.19, "oxygen_bond_angstrom": 1.951, "share_of_its_oxygens_on_Si": 0.18, "share_of_its_oxygens_on_Hf": 0.91}}, "Si_O_Si_bridges": 44, "oxygens_on_one_Si": 8, "O_O_bonds": 1}, "structure_from_the_learned_potentials": {"cell_angstrom": [10.5, 10.5, 29.0], "elements": "O Si O Si O O Si Si O Si O Si O O O O Si O O O O Si Si O O O Si O O O O O Si O O O O Si O O O O Si O O Si Si Si O O O Si O O Si O O O O O O Si Si O O O O O Si Si Si Si O Hf O O Hf O O O Hf Hf O O O Hf O Hf O Hf O O Hf O O O O Hf O O O O O Hf Hf O O Hf Hf O O Hf Hf O Hf O O Hf O O O O O O O O Hf O Hf O Hf O O O O O O Hf O O O Hf Hf Hf Hg Ta O Hg Ta O O Hg O O Hg O Hg O Hg O O O O", "tags": "0011100001111100010101111001100101010111011010111111001101100000000000111122222221121211112122221211111121212222222221211112222111221212111121111111111111111111111", "positions_angstrom": [[10.264, 2.8, 5.458], [2.263, 7.018, 7.003], [4.779, 5.914, 12.383], [6.667, 2.966, 15.214], [4.245, 7.596, 10.489], [3.798, 2.827, 8.248], [10.419, 5.594, 7.498], [8.931, 3.667, 5.967], [3.517, 6.931, 6.0], [5.096, 7.4, 11.872], [3.629, 10.312, 9.891], [4.045, 2.75, 9.832], [7.968, 5.161, 12.392], [5.824, 10.105, 11.195], [2.628, 7.058, 8.583], [5.298, 7.05, 7.824], [6.586, 6.3, 8.416], [5.723, 0.094, 13.882], [7.691, 7.498, 8.481], [8.973, 6.673, 10.626], [1.378, 5.684, 6.82], [2.71, 0.594, 10.988], [4.936, 10.082, 12.614], [9.043, 2.445, 9.896], [1.148, 0.096, 10.988], [4.754, 1.205, 6.306], [3.985, 2.627, 6.643], [5.34, 1.782, 9.966], [3.378, 3.786, 16.121], [5.816, 10.239, 8.277], [1.142, 0.468, 6.088], [4.542, 8.525, 12.867], [9.658, 3.0, 8.528], [5.241, 3.049, 14.423], [2.437, 2.69, 6.095], [3.16, 4.189, 13.302], [10.167, 6.987, 8.275], [7.557, 6.165, 11.214], [4.29, 4.063, 10.714], [6.847, 4.147, 16.327], [7.506, 3.908, 5.181], [1.522, 8.152, 10.563], [5.238, 0.168, 9.778], [3.308, 9.922, 7.398], [5.65, 3.469, 18.424], [5.055, 7.336, 6.236], [0.687, 9.402, 9.948], [9.086, 7.585, 9.307], [6.653, 5.645, 9.926], [7.836, 3.341, 14.134], [9.605, 9.033, 9.866], [3.606, 4.928, 11.905], [1.452, 8.335, 6.495], [1.031, 9.946, 8.495], [2.719, 7.125, 10.179], [2.699, 2.139, 10.543], [5.306, 8.948, 6.013], [2.457, 5.805, 11.121], [6.707, 7.454, 11.743], [5.923, 6.235, 5.371], [10.247, 4.506, 8.68], [1.723, 9.815, 7.073], [6.281, 4.722, 5.942], [6.855, 5.044, 7.431], [4.933, 3.802, 6.014], [8.547, 2.899, 7.35], [9.44, 5.187, 6.277], [0.447, 2.175, 7.943], [0.943, 2.064, 6.374], [4.836, 10.209, 6.971], [4.076, 4.138, 14.719], [8.386, 4.874, 13.96], [4.695, 5.981, 17.614], [0.455, 9.375, 18.52], [0.455, 6.473, 23.756], [0.45, 8.915, 23.817], [9.205, 2.527, 23.395], [2.201, 6.522, 21.797], [3.95, 6.472, 23.754], [2.202, 1.275, 21.813], [2.201, 7.768, 23.386], [3.714, 4.202, 18.195], [0.359, 5.314, 20.215], [9.201, 9.247, 22.004], [7.113, 6.248, 17.777], [5.704, 2.527, 23.395], [3.927, 0.175, 20.119], [5.67, 1.734, 19.644], [7.433, 7.926, 19.944], [2.272, 6.845, 19.669], [5.698, 6.526, 21.796], [9.275, 0.22, 18.261], [0.454, 5.11, 22.279], [2.202, 3.993, 21.998], [7.453, 8.915, 23.819], [0.452, 3.672, 23.814], [7.484, 0.167, 20.171], [9.202, 7.771, 23.388], [5.686, 8.495, 18.182], [4.003, 7.927, 19.898], [5.706, 8.08, 15.587], [7.504, 2.666, 19.787], [0.313, 9.544, 16.355], [9.135, 6.795, 19.658], [3.952, 10.362, 22.295], [0.45, 0.125, 20.204], [9.205, 6.523, 21.8], [7.579, 4.188, 18.298], [7.453, 10.363, 22.298], [5.704, 3.998, 22.0], [7.453, 1.23, 23.772], [2.203, 2.525, 23.395], [0.452, 10.362, 22.296], [9.206, 3.993, 21.996], [7.456, 5.109, 22.277], [0.456, 1.228, 23.772], [3.95, 8.913, 23.816], [9.187, 1.539, 19.718], [3.953, 1.227, 23.771], [6.848, 1.515, 15.83], [3.813, 2.673, 19.722], [9.548, 5.458, 18.055], [1.92, 5.424, 18.233], [5.703, 9.251, 22.008], [7.456, 3.672, 23.81], [5.703, 1.279, 21.813], [5.701, 7.769, 23.386], [3.868, 10.216, 16.4], [5.795, 10.207, 15.857], [5.798, 0.448, 18.111], [3.952, 5.109, 22.278], [2.201, 9.248, 22.004], [7.49, 5.335, 20.075], [9.203, 1.274, 21.814], [0.445, 7.841, 19.945], [7.45, 6.475, 23.75], [9.232, 8.196, 18.153], [2.141, 1.558, 19.728], [3.947, 5.382, 20.039], [7.669, 9.561, 16.392], [3.952, 3.67, 23.811], [5.692, 6.798, 19.463], [3.874, 9.496, 18.444], [7.537, 9.446, 18.503], [8.852, 0.145, 15.061], [6.002, 6.375, 16.131], [2.07, 0.278, 18.225], [0.591, 2.997, 14.914], [0.434, 4.122, 18.705], [0.406, 2.723, 20.105], [9.96, 4.833, 14.394], [9.399, 1.725, 11.719], [7.695, 6.087, 14.868], [1.888, 2.976, 18.13], [9.551, 6.812, 16.084], [9.961, 0.942, 13.488], [2.232, 1.122, 15.832], [9.368, 3.033, 18.121], [1.003, 9.308, 13.526], [2.218, 8.281, 18.184], [0.551, 8.357, 15.652], [4.791, 5.575, 14.923], [3.493, 0.381, 12.401]]}, "structure_after_r2SCAN": {"cell_angstrom": [10.5, 10.5, 29.0], "elements": "O Si O Si O O Si Si O Si O Si O O O O Si O O O O Si Si O O O Si O O O O O Si O O O O Si O O O O Si O O Si Si Si O O O Si O O Si O O O O O O Si Si O O O O O Si Si Si Si O Hf O O Hf O O O Hf Hf O O O Hf O Hf O Hf O O Hf O O O O Hf O O O O O Hf Hf O O Hf Hf O O Hf Hf O Hf O O Hf O O O O O O O O Hf O Hf O Hf O O O O O O Hf O O O Hf Hf Hf Hg Ta O Hg Ta O O Hg O O Hg O Hg O Hg O O O O", "tags": "0011100001111100010101111001100101010111011010111111001101100000000000111122222221121211112122221211111121212222222221211112222111221212111121111111111111111111111", "positions_angstrom": [[10.264, 2.8, 5.458], [2.263, 7.018, 7.003], [4.758, 5.944, 12.3], [6.556, 3.224, 15.159], [4.196, 7.686, 10.49], [3.798, 2.827, 8.248], [10.419, 5.594, 7.498], [8.931, 3.667, 5.967], [3.517, 6.931, 6.0], [5.071, 7.443, 11.849], [3.59, 10.368, 9.846], [4.033, 2.772, 9.829], [7.842, 5.181, 12.36], [5.75, 10.119, 11.186], [2.628, 7.058, 8.583], [5.298, 7.05, 7.824], [6.586, 6.3, 8.416], [5.585, 0.272, 13.823], [7.691, 7.498, 8.481], [8.945, 6.672, 10.618], [1.378, 5.684, 6.82], [2.642, 0.618, 10.928], [4.869, 10.105, 12.597], [9.043, 2.432, 9.88], [1.081, 0.135, 10.966], [4.754, 1.205, 6.306], [3.985, 2.627, 6.643], [5.322, 1.798, 9.974], [3.3, 3.871, 16.009], [5.816, 10.239, 8.277], [1.142, 0.468, 6.088], [4.537, 8.549, 12.884], [9.658, 3.0, 8.528], [5.22, 3.334, 14.229], [2.437, 2.69, 6.095], [3.045, 4.265, 13.212], [10.167, 6.987, 8.275], [7.507, 6.2, 11.186], [4.258, 4.107, 10.657], [6.593, 4.458, 16.23], [7.506, 3.908, 5.181], [1.492, 8.197, 10.558], [5.209, 0.19, 9.761], [3.308, 9.922, 7.398], [5.435, 3.789, 18.327], [5.055, 7.336, 6.236], [0.64, 9.422, 9.942], [9.082, 7.583, 9.303], [6.614, 5.654, 9.914], [7.878, 3.54, 14.256], [9.569, 9.044, 9.845], [3.56, 4.976, 11.836], [1.452, 8.335, 6.495], [1.031, 9.946, 8.495], [2.689, 7.179, 10.169], [2.682, 2.172, 10.548], [5.306, 8.948, 6.013], [2.415, 5.849, 11.065], [6.677, 7.515, 11.683], [5.923, 6.235, 5.371], [10.247, 4.506, 8.68], [1.723, 9.815, 7.073], [6.281, 4.722, 5.942], [6.855, 5.044, 7.431], [4.933, 3.802, 6.014], [8.547, 2.899, 7.35], [9.44, 5.187, 6.277], [0.447, 2.175, 7.943], [0.943, 2.064, 6.374], [4.836, 10.209, 6.971], [3.973, 4.299, 14.61], [8.393, 5.061, 13.907], [4.441, 6.308, 17.484], [0.26, 9.731, 18.391], [0.228, 6.849, 23.636], [0.223, 9.291, 23.698], [8.978, 2.903, 23.275], [1.974, 6.898, 21.678], [3.724, 6.848, 23.635], [1.975, 1.651, 21.694], [1.974, 8.144, 23.267], [3.5, 4.501, 18.131], [0.176, 5.696, 20.087], [8.975, 9.623, 21.885], [6.879, 6.547, 17.666], [5.477, 2.903, 23.276], [3.713, 0.537, 19.995], [5.46, 2.072, 19.55], [7.252, 8.286, 19.793], [2.035, 7.181, 19.551], [5.472, 6.902, 21.677], [9.035, 0.518, 18.185], [0.227, 5.486, 22.16], [1.975, 4.369, 21.878], [7.226, 9.291, 23.7], [0.226, 4.048, 23.694], [7.236, 0.549, 20.054], [8.975, 8.147, 23.268], [5.474, 8.818, 18.028], [3.783, 8.266, 19.774], [5.622, 8.289, 15.461], [7.299, 3.027, 19.692], [0.093, 10.041, 16.264], [8.936, 7.115, 19.555], [3.725, 10.737, 22.176], [0.254, 0.506, 20.057], [8.978, 6.899, 21.681], [7.384, 4.504, 18.222], [7.227, 10.739, 22.178], [5.477, 4.373, 21.881], [7.227, 1.606, 23.653], [1.976, 2.901, 23.276], [0.225, 10.738, 22.177], [8.979, 4.369, 21.876], [7.229, 5.485, 22.157], [0.229, 1.604, 23.652], [3.724, 9.289, 23.696], [8.974, 1.887, 19.609], [3.727, 1.603, 23.651], [6.641, 1.766, 15.775], [3.588, 3.03, 19.637], [9.282, 5.745, 18.014], [1.713, 5.743, 18.115], [5.477, 9.627, 21.888], [7.229, 4.048, 23.691], [5.476, 1.655, 21.694], [5.475, 8.145, 23.267], [3.684, 10.422, 16.281], [5.619, 10.42, 15.811], [5.601, 0.757, 18.007], [3.725, 5.485, 22.159], [1.974, 9.624, 21.885], [7.243, 5.699, 19.962], [8.976, 1.65, 21.695], [0.203, 8.217, 19.809], [7.224, 6.85, 23.631], [9.057, 8.475, 17.947], [1.924, 1.906, 19.621], [3.735, 5.734, 19.901], [7.52, 9.835, 16.294], [3.725, 4.046, 23.692], [5.477, 7.144, 19.366], [3.66, 9.811, 18.356], [7.298, 9.812, 18.43], [8.69, 0.517, 15.01], [5.747, 6.577, 16.06], [1.901, 0.629, 18.091], [0.534, 3.338, 14.765], [0.207, 4.468, 18.596], [0.19, 3.103, 19.993], [9.989, 5.064, 14.123], [9.436, 1.874, 11.738], [7.666, 6.31, 14.747], [1.671, 3.296, 17.992], [8.84, 7.578, 16.012], [9.998, 1.224, 13.545], [2.132, 1.522, 15.864], [9.16, 3.324, 17.99], [1.44, 10.093, 13.882], [1.996, 8.611, 18.067], [0.311, 8.964, 15.364], [4.545, 5.794, 14.818], [3.355, 0.31, 12.371]]}, "run_times": ["melt and quench of 2 cells with the learned potential PET-MAD, 64 runs (163 atoms): 2,090 to 4,747 s each on 4 vCPUs (AMD EPYC, Intel Xeon).", "r²SCAN relaxation, 121 runs (163 atoms): 178 to 1,068 s each on 16 vCPUs (AMD EPYC, Intel Xeon).", "HSE06 single point, 3 runs (163 atoms): 569 to 988 s each on 16 vCPUs (AMD EPYC, Intel Xeon)."]}